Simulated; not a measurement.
{"formula": "TaWTe4", "space_group": "Pmn2_1", "property": "Bader charges", "method": {"name": "r²SCAN+rVV10, with Bader's analysis of the density", "program": "our DFT code", "known_error": "In our tests on over 100 crystals, our DFT code's and VASP's mean charges of an element differed by 0.01 e in the median, and by about 0.3 e at most, in perchlorates, where our DFT code's match a calculation with all the electrons."}, "notes": ["Sites are numbered by element in the order of the structure's list, and are given only where an element's atoms differ by 0.05 e or more.", "A Bader charge is not an oxidation state: in a salt it's usually smaller, and in an alloy it also counts how the atoms share the space.", "Our own script averages the atoms' charges, and gives any maximum of the density on a bond between two like atoms of a non-metal or metalloid to those atoms.", "Electrons between the atoms, as in an electride, count as an atom's unless the density has a maximum there.", "The values leave out spin–orbit coupling."], "values": {"mean_charges_e": {"Ta": 1.21, "W": 0.54, "Te": -0.44}, "charges_of_unlike_sites_e": {"Te1": -0.46, "Te2": -0.41, "Te3": -0.39, "Te4": -0.49}, "mean_basin_volumes_Å3": {"Ta": 15.0, "W": 17.0, "Te": 31.2}}, "structure": {"cell": {"a": 3.54, "b": 6.484, "c": 13.645}, "sites": [["Ta", "2a", 0, 0.0615, 0], ["W", "2a", 0, 0.5813, 0.4868], ["Te", "2a", 0, 0.193, 0.3905], ["Te", "2a", 0, 0.3256, 0.8417], ["Te", "2a", 0, 0.6623, 0.0961], ["Te", "2a", 0, 0.8358, 0.6471]], "relaxed_in": "r²SCAN+rVV10", "starting_structure": "a calculated one, made by putting other elements into a structure from the Materials Project or the Crystallography Open Database and relaxing it with the learned potential PET-OMat"}, "ground_state": {"method": "r²SCAN+rVV10", "program": "our DFT code", "energy_above_hull_meV_per_atom": 9, "magnetic_order": "none"}, "run_times": {"this_property": ["Our DFT code, r²SCAN+rVV10 single point with Bader charges (12 atoms, 288 k-points): 37 s on 16 vCPUs (Intel Xeon)."]}}